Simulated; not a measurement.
{"what": "The passage of one V atom through monolayer 1H-WS₂ with one S vacancy in the upper face.", "series": ["Metals through monolayer 1H-WS₂ with one S vacancy in the upper face (the metal changes)", "V through openings in monolayer 1H-WS₂ (the opening changes)", "V through sheets with one chalcogen vacancy in the upper face (the sheet changes)"], "method": "Plane-wave PAW DFT in our DFT code, with a smooth cutoff about 390 eV, Gaussian smearing of 0.01 eV, a dipole correction and a search for lower electronic states at each minimum and top. Structures, and every value that names no other method, are from r²SCAN+rVV10 on Γ alone, at its own lattice constant. The values of HSE06+rVV10, rev-vdW-DF2, RPBE are single points at those structures, and not their own minima or saddles. HSE06's rVV10 has our DFT code's own fitted damping. RPBE has no dispersion. Each value under energies includes the change that r²SCAN+rVV10 gave on a Γ-centred 3×3 k-mesh. The periodic cell is neutral, with one guest, and the sheet free-standing, with no substrate, metal film or field. Energies are static, with no zero-point or thermal terms, and with collinear spin and no spin–orbit coupling.", "search": "The learned potential PET-MAD-S 1.6 proposed the structures: it dropped the atom on up to ten spots of each face (or of one, where they're alike) and put it at 16 random places in the sheet, all within 2.4 Å of the defect's middle, and relaxed 12 ways through, of which 3 had their minima relaxed in DFT. The minima and tops given here were then relaxed in r²SCAN+rVV10, with every atom free and the cell fixed, the tops by a climbing elastic band. The atom was also dropped into the widest channel in r²SCAN+rVV10 itself. The path is the lowest over all those hops, which may be joined through copies by symmetry. Hops that looked far lower than the highest weren't climbed. No path was tried on which the atom stays behind in place of one of the sheet's, so a lower route may exist.", "lab_check": "The barriers are unchecked, as we found no measured one for a metal's passage through a known opening. Against related measurements, mostly on supported sheets or bulk crystals, r²SCAN+rVV10 missed two of our marks. Taking a top under the free atom's energy plus 0.3 eV as passable, it gave 4 of 5 reported outcomes (3 of them inferred with DFT's help), but not the only one that was blocked, Au at bilayer silica. For K on graphene it gave a binding 46% (0.46 eV) stronger, and a height just over 7% lower, than those on graphite, against marks of 25% and 7%. It met our marks on 6 bond lengths in graphene's holes (1.2% off on average; 4 are EXAFS fits of N-doped carbon powders) and on adatoms' sites and magnetism (5 of 6 right, but not Co's site).", "known_errors": "The search can miss a lower path or minimum. A second one, with other random starts and twice the effort, moved 5 of 58 random cases' barriers by over 0.1 eV: one down by 0.4 eV (53%), and four up by 8 to 14%. Another learned potential led DFT to a barrier over 0.1 eV lower in 2 of 27 (by 4 to 5%), and to such a deeper minimum in 1 of 28 (by 7% of its binding). Cells about twice as large moved 10 barriers by 0.05 eV on average (1.5% of their mean, but 45% of the smallest), and their binding energies by up to 7%, though the cases that depend most on the k-mesh weren't among them. In 4 cases VASP, on the same structures, differed by up to 0.02 eV in the barrier (at most 8%) and up to 0.13 eV in the binding energy (29% of that one).", "definitions": "A minimum counts if the guest has pulled none of the sheet's atoms from its place and lies within 3.2 Å of the defect's axis, or else only where no other was found. A landing is the lowest such one that an atom dropped from that side relaxed into, which can lie within the sheet, or at which the proposed paths stopped at over 2.1 Å from the middle on that side, if the way from there has the same top. A barrier is the path's top over that landing, so it leaves out the energy to get away again afterwards. The binding energy is the free atom's and the empty sheet's, less that of the deepest minimum that counts, which needn't lie on the path. A height is over the sheet's middle plane, as that lies about the atom. The solid metal is bcc V.", "empty_sheet": {"cell": "W27S53", "unstrained_lattice_constant_A": 3.17, "faces_are_alike": false, "widest_straight_channel_radius_to_the_nuclei_A": 1.76, "cell_moment_muB": {"r²SCAN+rVV10": 0.0, "HSE06+rVV10": 0.0, "rev-vdW-DF2": 0.0, "RPBE": 0.0}, "highest_filled_and_lowest_empty_level_from_the_upper_vacuum_eV": {"r²SCAN+rVV10": [-5.93, -4.42], "HSE06+rVV10": [-6.2, -4.24]}, "about": "This is the lowest form that was found from starts near the plain cut. One whose atoms have hopped to other sites could be lower.", "largest_move_as_the_opening_relaxed_A": 0.14}, "free_atom_moment_muB": {"r²SCAN+rVV10": 5.0, "HSE06+rVV10": 5.0, "rev-vdW-DF2": 5.0, "RPBE": 5.0}, "outcome": "On the way from below the atom meets a trap, out of which it has to climb about 2.9 eV in r²SCAN+rVV10, more than the barrier from that side.", "energies": {"barrier_from_above_eV": {"r²SCAN+rVV10": 4.37, "HSE06+rVV10": 4.69, "rev-vdW-DF2": 4.04, "RPBE": 4.41}, "barrier_from_below_eV": {"r²SCAN+rVV10": 2.72, "HSE06+rVV10": 3.03, "rev-vdW-DF2": 2.34, "RPBE": 2.81}, "binding_energy_eV": {"r²SCAN+rVV10": 3.84, "HSE06+rVV10": 3.64, "rev-vdW-DF2": 4.09, "RPBE": 3.34}, "top_over_the_free_atom_eV": {"r²SCAN+rVV10": 0.53, "HSE06+rVV10": 1.05, "rev-vdW-DF2": -0.05, "RPBE": 1.06}, "deepest_minimum_over_the_solid_metal_eV": {"r²SCAN+rVV10": 1.07}, "top_over_the_solid_metal_eV": {"r²SCAN+rVV10": 5.44}, "deepest_minimum_over_an_adatom_on_the_perfect_sheet_eV": {"r²SCAN+rVV10": -1.9, "HSE06+rVV10": -2.12, "rev-vdW-DF2": -1.88, "RPBE": -1.8}, "top_over_an_adatom_on_the_perfect_sheet_eV": {"r²SCAN+rVV10": 2.47, "HSE06+rVV10": 2.57, "rev-vdW-DF2": 2.16, "RPBE": 2.61}}, "agreement": {"barrier_from_above": "The 4 functionals span 0.65 eV (15% of r²SCAN+rVV10's value), and agree on the sign.", "binding_energy": "The 4 functionals span 0.75 eV (20% of r²SCAN+rVV10's value), and agree on the sign.", "top_over_the_free_atom": "The 4 functionals span 1.11 eV (209% of r²SCAN+rVV10's value), and differ in sign."}, "rates": {"about": "log₁₀ of the passages a second of an atom at the upper landing, by Arrhenius's law with an assumed, and not calculated, attempt frequency of 10¹³ per second. It leaves out getting away on the far side, and the atom's leaving by easier ways.", "at_100_C": {"r²SCAN+rVV10": -46.0, "HSE06+rVV10": -50.3, "rev-vdW-DF2": -41.6, "RPBE": -46.6, "spread_in_decades": 8.8}, "at_400_C": {"r²SCAN+rVV10": -19.7, "HSE06+rVV10": -22.1, "rev-vdW-DF2": -17.2, "RPBE": -20.0, "spread_in_decades": 4.9}}, "landing_from_above": {"height_A": 1.92, "nearest_neighbours_A": {"W": [2.56, 2.56, 2.83], "S": [2.71, 2.71]}, "guest_hirshfeld_moment_muB": 1.57, "guest_bader_charge_e": 0.92, "largest_move_of_a_sheet_atom_A": 0.11, "cell_moment_muB": {"r²SCAN+rVV10": 1.0, "HSE06+rVV10": 1.0, "rev-vdW-DF2": 1.0, "RPBE": 1.0}, "highest_filled_and_lowest_empty_level_from_the_upper_vacuum_eV": {"r²SCAN+rVV10": [-5.19, -4.05], "HSE06+rVV10": [-5.44, -3.67]}}, "landing_from_below": {"height_A": -2.9, "nearest_neighbours_A": {"S": [2.31, 2.31, 2.36], "W": [2.86]}, "guest_hirshfeld_moment_muB": 3.19, "guest_bader_charge_e": 1.02, "largest_move_of_a_sheet_atom_A": 0.14, "cell_moment_muB": {"r²SCAN+rVV10": 5.0, "HSE06+rVV10": 3.0, "rev-vdW-DF2": 5.0, "RPBE": 5.0}, "highest_filled_and_lowest_empty_level_from_the_upper_vacuum_eV": {"r²SCAN+rVV10": [-4.89, -4.33], "HSE06+rVV10": [-5.1, -4.24]}}, "top_of_the_path": {"height_A": -0.26, "nearest_neighbours_A": {"W": [2.29, 2.3, 2.33], "S": [2.3, 2.31, 2.36, 2.37, 2.43]}, "guest_hirshfeld_moment_muB": 0.32, "guest_bader_charge_e": 1.05, "sheet_bonds_opened": ["S–W from 2.39 to 3.23 Å"], "largest_move_of_a_sheet_atom_A": 0.58, "cell_moment_muB": {"r²SCAN+rVV10": 1.0, "HSE06+rVV10": 1.0, "rev-vdW-DF2": 1.0, "RPBE": 1.0}, "highest_filled_and_lowest_empty_level_from_the_upper_vacuum_eV": {"r²SCAN+rVV10": [-5.52, -4.8], "HSE06+rVV10": [-5.88, -4.61]}, "energy_of_bending_the_sheet_alone_eV": 5.8}, "path": {"about": "From above to below, in r²SCAN+rVV10, without the finer mesh. Energies count from the landing from above, and the images' include the smearing's entropy.", "steps": [{"minimum_eV": 0.0, "height_A": 1.92, "nearest_neighbours_A": {"W": [2.56, 2.56, 2.83], "S": [2.71, 2.71]}}, {"hop": "climbed", "top_eV": 3.77, "images_height_A": [1.92, 1.92, 1.48, 0.81, 0.21, 0.05], "images_eV": [0.0, 0.0, 0.99, 2.52, 3.77, 3.49], "images_cell_moment_muB": [1.0, 1.0, 1.0, 1.0, 1.0, 1.0]}, {"minimum_eV": 3.49, "height_A": 0.05, "nearest_neighbours_A": {"W": [2.28, 2.28, 2.33], "S": [2.33, 2.35, 2.35, 2.44, 2.44]}}, {"hop": "climbed", "top_eV": 4.31, "images_height_A": [0.05, -0.26, -0.58, -1.0, -1.04, -0.94, -0.46, -0.19], "images_eV": [3.49, 4.31, 4.01, 3.36, 3.34, 2.84, 1.63, 1.36], "images_cell_moment_muB": [1.0, 1.0, 1.0, 1.0, 1.0, 1.0, 1.0, 1.0]}, {"minimum_eV": 1.36, "height_A": -0.19, "nearest_neighbours_A": {"S": [2.32, 2.33, 2.34, 2.4, 2.46], "W": [2.38, 3.11, 3.12, 3.12, 3.15, 3.16, 3.22]}}, {"hop": "climbed", "top_eV": 3.38, "images_height_A": [-0.19, -0.84, -1.04, -1.03, -1.74, -2.56, -3.38, -2.74, -1.61], "images_eV": [1.36, 2.16, 3.38, 2.82, 2.27, 2.46, 2.03, 1.83, 2.02], "images_cell_moment_muB": [1.0, 1.0, 1.0, 1.0, 1.0, 3.0, 5.0, 3.0, 1.0], "its_dips_relaxed": [{"minimum_eV": 1.66, "height_A": -2.0, "nearest_neighbours_A": {"S": [2.04, 2.41, 2.47], "W": [2.59, 2.64, 3.23, 3.34]}}, {"minimum_eV": 1.63, "height_A": -2.97, "nearest_neighbours_A": {"S": [2.33, 2.33, 2.36], "W": [2.98]}}]}, {"minimum_eV": 2.02, "height_A": -1.61, "nearest_neighbours_A": {"S": [2.2, 2.2, 2.31], "W": [2.25, 3.13, 3.13]}}, {"hop": "not climbed, as it looked far lower than the highest"}, {"minimum_eV": 1.64, "height_A": -2.9, "nearest_neighbours_A": {"S": [2.31, 2.31, 2.36], "W": [2.86]}}], "crosses_this_far_from_the_axis_A": 1.7, "higher_paths_tops_eV": [4.79, 4.9]}, "structures": {"about": "Cartesian positions in Å, from r²SCAN+rVV10, of the guest and of 24 of the sheet's atoms about its way.", "cell": [[14.265, 8.236, 0.0], [-14.265, 8.236, 0.0], [0.0, 0.0, 17.0]], "empty": ["W 3.14 -1.81 -0.03", "W 1.51 0.87 -0.09", "S 3.07 0.00 1.52", "S 3.16 0.02 -1.60", "W -1.51 0.87 -0.09", "S 0.00 0.00 -1.70", "S -1.54 2.66 1.52", "S -1.60 2.73 -1.60", "W 0.00 3.63 -0.03", "S 1.54 2.66 1.52", "S 1.60 2.73 -1.60", "W -1.57 -4.56 0.00", "W -3.14 -1.81 -0.03", "S -1.54 -2.66 1.52", "S -1.56 -2.75 -1.60", "W 1.57 -4.56 0.00", "W 0.00 -1.75 -0.09", "S 1.54 -2.66 1.52", "S 1.56 -2.75 -1.60", "S -4.72 -2.72 1.56", "S -4.76 -2.75 -1.56", "W -4.73 0.92 0.01", "S -3.07 0.00 1.52", "S -3.16 0.02 -1.60"], "landing_from_above": ["V -0.35 -0.20 1.79", "W 3.17 -1.82 -0.04", "W 1.50 0.87 -0.06", "S 3.07 -0.02 1.54", "S 3.17 0.01 -1.59", "W -1.58 0.90 -0.18", "S 0.00 0.00 -1.74", "S -1.53 2.66 1.49", "S -1.58 2.81 -1.65", "W 0.01 3.66 -0.04", "S 1.52 2.66 1.54", "S 1.59 2.74 -1.59", "W -1.57 -4.55 0.00", "W -3.17 -1.83 -0.06", "S -1.54 -2.62 1.52", "S -1.63 -2.78 -1.65", "W 1.58 -4.56 -0.01", "W -0.01 -1.81 -0.18", "S 1.54 -2.66 1.49", "S 1.65 -2.77 -1.65", "S -4.72 -2.73 1.56", "S -4.79 -2.77 -1.57", "W -4.73 0.91 0.00", "S -3.04 -0.02 1.52", "S -3.22 -0.02 -1.65"], "landing_from_below": ["V 0.00 -1.93 -3.02", "W 3.16 -1.80 -0.04", "W 1.52 0.89 -0.09", "S 3.07 0.00 1.52", "S 3.18 0.03 -1.60", "W -1.52 0.89 -0.10", "S 0.00 0.04 -1.73", "S -1.53 2.66 1.53", "S -1.61 2.75 -1.60", "W 0.00 3.63 -0.03", "S 1.53 2.66 1.53", "S 1.61 2.75 -1.60", "W -1.58 -4.57 -0.02", "W -3.16 -1.80 -0.04", "S -1.52 -2.66 1.47", "S -1.67 -2.80 -1.68", "W 1.58 -4.57 -0.02", "W 0.00 -1.79 -0.16", "S 1.52 -2.66 1.47", "S 1.67 -2.80 -1.68", "S -4.72 -2.72 1.56", "S -4.79 -2.74 -1.56", "W -4.74 0.92 0.01", "S -3.06 0.00 1.52", "S -3.18 0.03 -1.60"], "top_of_the_path": ["V -1.56 -1.03 -0.39", "W 3.31 -1.86 0.06", "W 1.59 0.87 -0.03", "S 3.14 -0.01 1.59", "S 3.23 -0.01 -1.53", "W -1.56 1.30 -0.22", "S 0.05 0.02 -1.68", "S -1.55 2.82 1.55", "S -1.57 3.00 -1.78", "W 0.01 3.71 -0.04", "S 1.52 2.67 1.55", "S 1.62 2.73 -1.57", "W -1.61 -4.57 -0.06", "W -3.58 -2.09 -0.14", "S -1.52 -2.61 1.35", "S -1.87 -2.85 -1.76", "W 1.64 -4.55 0.04", "W 0.56 -1.78 0.08", "S 1.80 -2.80 1.76", "S 1.75 -2.78 -1.60", "S -4.91 -2.83 1.63", "S -5.07 -2.90 -1.71", "W -4.75 0.91 -0.08", "S -3.01 -0.05 1.29", "S -3.22 0.00 -1.73"]}, "run_times": ["relaxation with r²SCAN+rVV10 in our DFT code (3 atoms): 5 s on 8 vCPUs (AMD EPYC).", "starting structures, relaxed by the learned potential PET-MAD-S 1.6 (80 atoms): 53 s on 4 vCPUs (AMD EPYC).", "r²SCAN+rVV10 relaxations in our DFT code, with searches for lower electronic states, 28 runs (80 to 81 atoms): 63 to 4,202 s each on 16 vCPUs (AMD EPYC, Intel Xeon, Intel Xeon 6975P-C).", "a search for resting places and paths, by the learned potential PET-MAD-S 1.6 (81 atoms): 1,445 s on 8 vCPUs (Intel Xeon).", "r²SCAN+rVV10 climbing elastic band in our DFT code, with a search for lower electronic states at its top, 9 runs (81 atoms): 1,245 to 3,110 s each on 16 vCPUs (AMD EPYC, Intel Xeon).", "single points in our DFT code, with searches for lower electronic states, by r²SCAN+rVV10, rev-vdW-DF2, RPBE, 5 runs (1 to 81 atoms): 229 to 1,137 s each on 16 vCPUs (AMD EPYC, Intel Xeon).", "HSE06+rVV10 single point in our DFT code, started from r²SCAN+rVV10's, with searches for lower electronic states, 3 runs (81 atoms): 30 to 55 s each on one H100.", "single points in our DFT code, with searches for lower electronic states, by r²SCAN+rVV10 (80 atoms): 118 s on 16 vCPUs (AMD EPYC).", "HSE06+rVV10 single point in our DFT code, started from r²SCAN+rVV10's, with searches for lower electronic states, 2 runs (1 to 80 atoms): 19 to 31 s each on one H200.", "r²SCAN+rVV10 relaxation of the solid metal in our DFT code (1 atoms): 21 s on 8 vCPUs (AMD EPYC)."]}